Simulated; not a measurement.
{"formula": "C30H22N2O2S4", "space_group": "P-1", "property": "spin–orbit splittings at the band edges", "method": {"name": "r²SCAN with spin–orbit coupling", "program": "dft", "known_error": "In our tests on 11 semiconductors with no atom heavier than tellurium, r²SCAN's split-off energies were typically 5% under the measured ones (in Carrier and Wei, arXiv:cond-mat/0403409), while its gaps are usually too narrow, and its spin splittings have had only one test against measurement (Sakano et al., arXiv:1205.3005)."}, "notes": ["The bands, and so the gap, were made self-consistent with spin–orbit coupling, with no atom moved.", "The crystal has an inversion, which with time reversal keeps every level twofold, so no band's spins are split.", "Coordinates of k are in the reciprocal axes of the conventional cell."], "caution": "The crystal's structure or ground state is in some doubt; see the notes after the results.", "structure": {"cell": {"a": 7.54, "b": 8.086, "c": 10.093, "alpha": 87.49, "beta": 82.96, "gamma": 90.69}, "sites": [["C", "2i", 0.002, 0.467, 0.4382], ["C", "2i", 0.0205, 0.9279, 0.3725], ["C", "2i", 0.0417, 0.8558, 0.245], ["C", "2i", 0.0423, 0.6314, 0.7883], ["C", "2i", 0.095, 0.1284, 0.8385], ["C", "2i", 0.1394, 0.9864, 0.5861], ["C", "2i", 0.1611, 0.9151, 0.4545], ["C", "2i", 0.1541, 0.38, 0.3728], ["C", "2i", 0.2002, 0.7719, 0.202], ["C", "2i", 0.2475, 0.2295, 0.166], ["C", "2i", 0.2455, 0.0408, 0.7986], ["C", "2i", 0.2677, 0.9703, 0.6735], ["C", "2i", 0.3167, 0.8362, 0.4056], ["C", "2i", 0.3359, 0.764, 0.2814], ["C", "2i", 0.371, 0.3414, 0.0703], ["H", "2i", 0.0747, 0.1856, 0.9341], ["H", "2i", 0.212, 0.7169, 0.1052], ["H", "2i", 0.1678, 0.1473, 0.1133], ["H", "2i", 0.295, 0.4168, 0.0055], ["H", "2i", 0.3215, 0.1543, 0.232], ["H", "2i", 0.3488, 0.0248, 0.8639], ["H", "2i", 0.3875, 0.9007, 0.6464], ["H", "2i", 0.4276, 0.8301, 0.4639], ["H", "2i", 0.4593, 0.7018, 0.2492], ["H", "2i", 0.4491, 0.4226, 0.1254], ["H", "2i", 0.4644, 0.2666, 0.0079], ["O", "2i", 0.0905, 0.6611, 0.895], ["N", "2i", 0.1205, 0.3246, 0.2521], ["S", "2i", 0.1724, 0.5241, 0.6605], ["S", "2i", 0.3448, 0.3527, 0.4346]], "relaxed_in": "r²SCAN+rVV10", "starting_structure": "a measured one from the Crystallography Open Database"}, "values": {"r²SCAN_gap_without_the_coupling_eV": 0.77, "r²SCAN_gap_with_the_coupling_eV": 0.77, "valence_top_at": "zone-boundary point k = (0.5, 0, 0)", "conduction_bottom_at": "zone-boundary point k = (0, 0, 0.5)", "valence_spin_splitting_meV": 0, "valence_spin_splitting_coefficient_α_eV_Å": 0, "conduction_spin_splitting_meV": 0, "conduction_spin_splitting_coefficient_α_eV_Å": 0}, "ground_state": {"method": "r²SCAN+rVV10", "program": "dft", "energy_above_hull_meV_per_atom": 168, "magnetic_order": "none"}, "notes_on_the_results": {"notes": ["Without the coupling, neither edge is a threefold level that lies clear of the other bands, so no split-off energy is given.", "The remaining notes are on the crystal's structure and ground state.", "Its volume ends 6% smaller than in the measured structure from which it began. The calculation leaves out thermal and zero-point expansion.", "In our tests on crystals of molecules, so narrow a gap in r²SCAN+rVV10 was typically 25 to 40% narrower than HSE06's, which may itself be too narrow."]}, "run_times": {"this_property": ["r²SCAN single point, 2 runs (60 atoms): 9 s (18 k-points) and 10 s (72 k-points) on 16 vCPUs.", "r²SCAN single point with band energies, 3 runs (60 atoms, 40 k-points): from 15 s (bands at 38 k-points) to 40 s (bands at 145 k-points) on 16 vCPUs, summing to 91 s.", "r²SCAN+SOC single point with band energies (60 atoms, 30 k-points, with a search for the band edges over many further k-points): 48 s on 16 vCPUs (Intel Xeon).", "Together these used 42 vCPU-minutes."]}}